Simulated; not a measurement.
{"formula": "Sr3Bi2O", "space_group": "Pbam", "property": "plasma frequency and Fermi velocity", "method": {"name": "r²SCAN+rVV10", "program": "The DFT code and BoltzTraP2 26.3.1", "known_error": "In our tests on 28 metals, its plasma frequencies missed the measured ones by 13% in the median and were mostly too high, most of all in the magnets Fe and FeSn, at 1.7 and 2.6 times the measured."}, "notes": ["BoltzTraP2 interpolated the bands from 159 irreducible k-points. The sums over the Fermi surface are at 300 K, without spin–orbit coupling. The plasma frequency is Drude's, unscreened. All electrons are taken to have one mean free path λ, which isn't calculated. Correlations that make electrons heavier are left out."], "caution": "Some of these results are doubtful; see the notes after them.", "structure": {"cell": {"a": 12.034, "b": 12.451, "c": 4.868}, "sites": [["Sr", "4g", 0.0328, 0.1689, 0], ["Sr", "4g", 0.1786, 0.5222, 0], ["Sr", "4h", 0.2464, 0.7339, 0.5], ["Bi", "4h", 0.0106, 0.378, 0.5], ["Bi", "4h", 0.1216, 0.9693, 0.5], ["O", "4g", 0.2281, 0.1899, 0]], "relaxed_in": "r²SCAN+rVV10", "starting_structure": "a guess, made by putting other elements into a known structure and scaling its cell"}, "values": {"plasma_frequency_eV": 0.42, "rms_fermi_velocity_1e5_m_per_s": 2.11, "resistivity_times_mean_free_path_1e-16_ohm_m2": 636, "lowest_plasma_frequency_eV": 0.32, "highest_plasma_frequency_eV": 0.49, "resistivity_times_mean_free_path_along_best_axis_1e-16_ohm_m2": 526, "resistivity_times_mean_free_path_along_worst_axis_1e-16_ohm_m2": null}, "ground_state": {"method": "r²SCAN+rVV10", "program": "dft", "energy_above_hull_meV_per_atom": 74, "magnetic_order": "none"}, "notes_on_the_results": {"notes": ["The plasma frequency is 0.49 eV along c, 0.45 along b and 0.32 along a, with a root mean square of 0.42. On their own k-mesh, these sums have 0.047 states per eV and atom at the Fermi level.", "The resistivity times λ is 526 × 10⁻¹⁶ Ω m² along c, 548 along b and 1000 along a, with a harmonic mean of 636. A product of over 999 isn't given as a value, since it is only rough, and the k-mesh's noise can make it far too low.", "In this method it has few carriers, whose number rests on a slight overlap of the bands, so these figures are only rough.", "The remaining notes are on the crystal's structure and ground state.", "Another structure of this formula, one from Alexandria in space group Cmcm, lies 32 meV per atom below the crystal.", "The ground state's bands, in r²SCAN+rVV10, touch or overlap only slightly, and that functional can close a real gap.", "Spin–orbit coupling takes the ground state's density of states at the Fermi level from 0.05 to 0.10 per eV per atom."]}, "run_times": {"this_property": ["r²SCAN+rVV10 single point with band energies, 5 runs (24 atoms, 72 k-points): from 20 s (bands at 28 k-points) to 82 s (bands at 320 k-points) on 16 vCPUs (AMD EPYC), summing to 4.3 min.", "BoltzTraP2, band interpolation and Boltzmann transport, 3 runs (24 atoms, 8 bands): from 2 s (28 irreducible k-points) to 3 s (159 irreducible k-points) on 4 vCPUs (AMD EPYC), summing to 7 s.", "Together these used 70 vCPU-minutes."]}}